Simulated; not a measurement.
{"formula": "LiCaN", "space_group": "Pnma", "property": "Seebeck coefficient against doping and temperature", "of": {"carriers": "holes"}, "method": {"name": "Boltzmann equation at a constant relaxation time, on r²SCAN's bands with spin–orbit coupling", "program": "The DFT code and BoltzTraP2 26.3.1", "known_error": "In our only tests with gaps over 1 eV in r²SCAN, on three oxides and TiCoSb, whose gaps reach 2.2 eV, it fell short of all 14 measured coefficients, typically by a third. Our checks add no k-points between the lines that a note describes, so a value can occasionally be off by several times what they show, above all where many bands cross near an edge, as in a supercell."}, "notes": ["Each mass is that of one parabolic band with as many holes and the same conductivity or Seebeck coefficient.", "The values without an axis are for grains of all orientations side by side.", "While one sign of carrier conducts, the coefficient depends on how the relaxation time changes with energy, and not on its length. The second set of values has scattering in proportion to the density of states, which in doped crystals missed measurements by more, nearly always falling short, and sometimes had the wrong sign.", "Doping only moves the Fermi level in the static crystal's bands, which is crude at 10²¹ per cm³. Phonon drag and polarons are left out, and whether the crystal can be so doped or so heated isn't calculated.", "The remaining notes are on the crystal's structure and ground state.", "The gap in r²SCAN is typically 20 to 30% too narrow, by our tests."], "caution": "Some of these results are doubtful; see the notes after them.", "values": {"net_doping_per_cm3": [1e+18, 1e+19, 1e+20, 1e+21], "seebeck_coefficient_microvolt_per_K": {"300 K": [681, 483, 291, 146], "600 K": [819, 621, 424, 239], "900 K": [875, 676, 478, 284]}, "seebeck_coefficient_with_scattering_by_density_of_states_microvolt_per_K": {"300 K": [603, 405, 211, 39], "600 K": [714, 516, 319, 134], "900 K": [782, 587, 390, 198]}, "seebeck_coefficient_by_axis_microvolt_per_K": {"a": {"300 K": [710, 513, 325, 196], "600 K": [858, 660, 463, 273], "900 K": [893, 695, 497, 299]}, "b": {"300 K": [669, 471, 278, 120], "600 K": [790, 592, 395, 210], "900 K": [852, 654, 456, 263]}, "c": {"300 K": [null, 504, 315, 187], "600 K": [860, 661, 464, 277], "900 K": [909, 711, 512, 316]}}, "conductivity_over_relaxation_time_1e18_per_ohm_m_s": {"300 K": [0.01, 0.1, 0.99, 8.2], "600 K": [0.0066, 0.066, 0.66, 6.0], "900 K": [0.0049, 0.049, 0.49, 4.7]}, "conductivity_over_relaxation_time_by_axis_1e18_per_ohm_m_s": {"a": {"300 K": [0.0065, 0.065, 0.65, 6.4], "600 K": [0.006, 0.06, 0.6, 6.0], "900 K": [0.0051, 0.051, 0.51, 5.0]}, "b": {"300 K": [0.021, 0.21, 2.1, 16], "600 K": [0.012, 0.11, 1.1, 9.8], "900 K": [0.0075, 0.075, 0.75, 6.9]}, "c": {"300 K": [null, 0.027, 0.27, 2.5], "600 K": [0.0024, 0.024, 0.24, 2.3], "900 K": [0.0021, 0.021, 0.21, 2.1]}}, "fermi_level_below_the_valence_band_top_eV": {"300 K": [-0.14, -0.08, -0.01, 0.07], "600 K": [-0.35, -0.24, -0.12, 0.01], "900 K": [-0.6, -0.42, -0.25, -0.06]}, "conductivity_mass_in_electron_masses": {"300 K": [2.8, 2.8, 2.9, 3.4], "600 K": [4.2, 4.2, 4.3, 4.7], "900 K": [5.7, 5.7, 5.7, 6.0]}, "seebeck_mass_in_electron_masses": {"300 K": [4.3, 4.3, 4.4, 5.9], "600 K": [6.2, 6.2, 6.3, 6.7], "900 K": [6.4, 6.4, 6.4, 6.4]}, "highest_power_factor_over_relaxation_time_1e10_W_per_m_K2_s": {"300 K": 18, "600 K": 35, "900 K": 38}, "doping_at_that_power_factor_per_cm3": {"300 K": 1e+21, "600 K": 1e+21, "900 K": 1e+21}, "seebeck_coefficient_at_that_power_factor_microvolt_per_K": {"300 K": 146, "600 K": 239, "900 K": 284}, "gap_of_these_bands_eV": 1.91}, "structure": {"cell": {"a": 8.453, "b": 3.643, "c": 5.507}, "sites": [["Li", "4c", 0.047, 0.25, 0.074], ["Ca", "4c", 0.156, 0.25, 0.5255], ["N", "4c", 0.4075, 0.25, 0.7393]], "relaxed_in": "r²SCAN", "starting_structure": "a calculated one from the Materials Project"}, "ground_state": {"method": "r²SCAN", "program": "dft", "energy_above_hull_meV_per_atom": 0, "magnetic_order": "none"}, "notes_on_the_results": {"notes": ["The bands have a gap of 1.91 eV, against a gap of 1.91 eV without spin–orbit coupling.", "Within 0.3 eV of their top, the valence bands have maxima at Γ (one valley), at a point near k = (0, 0.38, 0.24) (2 valleys, 0.11 eV lower), at the zone-boundary point k = (0, 0, 0.5) (one valley, 0.12 eV lower), at the zone-boundary point k = (0, 0, 0.5) (one valley, 0.13 eV lower) and further off at other points. Here k is in the reciprocal axes of the conventional cell. Valleys with a barrier of under 15 meV between them count as one. Where two bands cross, the interpolation can make the crossing look like a valley.", "The sums count the calculated bands' states within 1.2 eV of the band edges, with BoltzTraP2's limit on the Fermi function's argument (fd._FD_XMAX) set to 60. For the second set, our script finds the mean squared velocity at each energy in bins of 0.005 meV, on up to eight randomly shifted k-meshes.", "BoltzTraP2 interpolated the bands from 512 k-points that symmetry leaves distinct, and misses further points near the edges by about 2 meV. The crystal's lattice planes lie up to 8.5 Å apart, so each k-point near a band edge was put on a line of 12 across the zone, at right angles to those planes. As a check, the sums were repeated with lines of half as many, and with a Fourier series that is smoother from one line to the next, each time with other random shifts. That changes the given tables of Seebeck coefficients and conductivities by 5% or less, with a coefficient's size taken as at least 86 μV/K and at most 500. Any that it changes by over 5%, or doesn't give, is null, as is an axis's coefficient wherever its conductivity is. So is any mass or power factor that rests on one, or itself changes by over 10%, or whose best doping isn't settled.", "The highest power factor is sought among the dopings of 10¹⁷ to 10²¹ per cm³ that give the coefficient the carriers' own sign, and leave the Fermi level within 0.5 eV of the gap. At 300, 600 and 900 K it is still rising at one of those limits."]}, "run_times": {"this_property": ["r²SCAN+SOC single point with band energies, 3 runs (12 atoms, 48 k-points): from 8 s (bands at 25 k-points) to 17 s (bands at 94 k-points) on 16 vCPUs (Intel Xeon), summing to 37 s.", "r²SCAN+SOC single point with band energies, 2 runs (12 atoms, 48 k-points): 72 s (bands at 186 k-points) and 3.8 min (bands at 187 k-points) on 4 vCPUs (Intel Xeon).", "BoltzTraP2, band interpolation and Boltzmann transport, 3 runs (12 atoms, 14 bands): from 21 s to 23 s (both of those: 512 irreducible k-points) on 4 vCPUs (AMD EPYC), summing to 66 s.", "BoltzTraP2, band interpolation and search for valleys (12 atoms, 14 bands, 145 irreducible k-points): 3 s on 4 vCPUs (AMD EPYC).", "Together these used 35 vCPU-minutes."]}}